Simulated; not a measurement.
{"formula": "Ni2B", "space_group": "Fm-3m", "property": "orbital make-up of the electronic states", "method": {"name": "r²SCAN, with Löwdin's projections of the states", "program": "our DFT code", "known_error": "In our tests on 61 crystals, our DFT code and VASP agreed within 0.05 eV on a centre and 1 point on a share nine times in ten, but another choice of orbitals often changes a share by 10 to 60% of itself, and typically moves a centre by 0.1 eV, or by 0.3 for an early metal's d and 0.7 for a metal's p."}, "notes": ["Our DFT code projects the states on free atoms' orbitals, made orthogonal by Löwdin's method, and our own script averages over energy, so counts and shares are approximate.", "A shell's centre is the mean energy of the middle 80% of its filled states, over all its element's atoms, and its marks are the means around their 10% and 90% points. Its count includes its share of the bonds, so a formally empty shell has one too.", "Energies are from the Fermi level, and states are counted down to −12 eV, or −17 for B 2p. A shell may have gaps between its marks, so its centre is a mean and needn't be a level. Weight in a distant band can pull a mark far out, and the centre too.", "Densities of states are of both spins, and are converged to about 5%, except beside narrow peaks and in dips. Those at the Fermi level are averaged over about 0.1 eV, so beside a steep edge they take in its tail.", "The rest of the states lies in shells that aren't named, such as most elements' outer s, or in no orbital, as between the atoms. Most metals' empty p shells aren't projected on, so their neighbours' counts and shares take in part of that weight."], "values": {"filled_shells": {"Ni 3d": {"electrons_per_atom": 8.8, "centre_eV": -2.3, "lower_mark_eV": -4.6, "upper_mark_eV": -0.8}, "B 2p": {"electrons_per_atom": 2.7, "centre_eV": -4.5, "lower_mark_eV": -6.3, "upper_mark_eV": -2.1}}, "states_at_the_fermi_level_per_eV_per_atom": 0.4, "mean_states_per_eV_per_atom_in_ranges_from_the_fermi_level": {"−1.5 to 0 eV": 1.34, "−0.3 to 0 eV": 0.54, "0 to 0.3 eV": 0.24, "0 to 1.5 eV": 0.31}, "shares_at_the_fermi_level_percent": {"Ni 3d": 76, "B 2p": 12, "the rest": 11}, "states_at_the_fermi_level_per_eV_per_atom_of_its_element": {"Ni 3d": 0.46, "B 2p": 0.15}}, "structure": {"cell": {"a": 4.816}, "sites": [["Ni", "8c", 0.25, 0.25, 0.25], ["B", "4a", 0, 0, 0]], "relaxed_in": "r²SCAN", "starting_structure": "a calculated one from the Alexandria database"}, "ground_state": {"method": "r²SCAN", "program": "our DFT code", "energy_above_hull_meV_per_atom": 38, "magnetic_order": "none"}, "notes_on_the_results": {"notes": ["Within 1.5 eV of the Fermi level the density of states, per eV and atom and averaged over about 0.1 eV, is highest (2.78) at the lower end of that range. Within 1.5 eV of the Fermi level it is lowest (0.18) at +0.55 eV.", "The remaining notes are on the crystal's structure and ground state.", "The crystal lies 38 meV per atom above another structure of this formula, a measured one (COD 1511265) in space group I4/mcm."]}, "run_times": {"this_property": ["Our DFT code, r²SCAN single point with density of states (3 atoms, 13×13×13 k-mesh, 24×24×24 k-mesh for the density of states): 7 s on 4 vCPUs (AMD EPYC)."]}}